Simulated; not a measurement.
{"formula": "Cu4GaTe5", "space_group": "R3m", "property": "plasma frequency and Fermi velocity", "method": {"name": "r²SCAN+rVV10", "program": "The DFT code and BoltzTraP2 26.3.1", "known_error": "In our tests on 28 metals, its plasma frequencies missed the measured ones by 13% in the median and were mostly too high, most of all in the magnets Fe and FeSn, at 1.7 and 2.6 times the measured."}, "notes": ["BoltzTraP2 interpolated the bands from 240 irreducible k-points. The sums over the Fermi surface are at 300 K, without spin–orbit coupling. The plasma frequency is Drude's, unscreened. All electrons are taken to have one mean free path λ, which isn't calculated. Correlations that make electrons heavier are left out."], "values": {"plasma_frequency_eV": 3.58, "rms_fermi_velocity_1e5_m_per_s": 4.7, "resistivity_times_mean_free_path_1e-16_ohm_m2": 19.1, "lowest_plasma_frequency_eV": 1.93, "highest_plasma_frequency_eV": 4.17, "resistivity_times_mean_free_path_along_best_axis_1e-16_ohm_m2": 14.4, "resistivity_times_mean_free_path_along_worst_axis_1e-16_ohm_m2": 56.8}, "structure": {"cell": {"a": 4.156, "c": 51.036}, "sites": [["Cu", "3a", 0, 0, 0], ["Cu", "3a", 0, 0, 0.1946], ["Cu", "3a", 0, 0, 0.3979], ["Cu", "3a", 0, 0, 0.7965], ["Ga", "3a", 0, 0, 0.5921], ["Te", "3a", 0, 0, 0.145], ["Te", "3a", 0, 0, 0.3485], ["Te", "3a", 0, 0, 0.5419], ["Te", "3a", 0, 0, 0.747], ["Te", "3a", 0, 0, 0.9493]], "relaxed_in": "r²SCAN+rVV10", "starting_structure": "a calculated one from the Alexandria database"}, "ground_state": {"method": "r²SCAN+rVV10", "program": "dft", "energy_above_hull_meV_per_atom": 50, "magnetic_order": "none"}, "notes_on_the_results": {"notes": ["The plasma frequency is 4.17 eV in the ab plane and 1.93 along c, with a root mean square of 3.58. On their own k-mesh, these sums have 0.57 states per eV and atom at the Fermi level.", "The resistivity times λ is 14.4 × 10⁻¹⁶ Ω m² in the ab plane and 56.8 along c, with a harmonic mean of 19.1."]}, "run_times": {"this_property": ["r²SCAN+rVV10 single point with band energies, 5 runs (10 atoms, 200 k-points): from 11 s (bands at 40 k-points) to 40 s (bands at 320 k-points) on 16 vCPUs (AMD EPYC), summing to 2.2 min.", "BoltzTraP2, band interpolation and Boltzmann transport, 3 runs (10 atoms): from 4 s (10 bands, 240 irreducible k-points) to 6 s (10 bands, 111 irreducible k-points) on 4 vCPUs (AMD EPYC), summing to 15 s.", "Together these used 36 vCPU-minutes."]}}